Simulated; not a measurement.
{"formula": "BaAl2O4", "space_group": "Ama2", "property": "band gap under pressure", "method": {"name": "r²SCAN, from cells of slightly less and more volume with the shape and atoms relaxed, at 0 K", "program": "dft", "known_error": "In our tests of r²SCAN on nine mostly stiff crystals without moments, the gap's dE/d ln V was on average 1.0 eV from the measured one and its dE/dP 7 meV per GPa, though a soft crystal's error per GPa can be many times that."}, "notes": ["The remaining notes are on the crystal's structure and ground state.", "The gap in r²SCAN is typically 20 to 30% too narrow, by our tests."], "caution": "Some of these results are doubtful; see the notes after them.", "values": {"gap_slope_with_pressure_meV_per_GPa": 37.7, "gap_slope_with_log_volume_eV": -3.37, "least_direct_gap_slope_with_log_volume_eV": -3.37, "hydrostatic_bulk_modulus_GPa": 89.3}, "structure": {"cell": {"a": 8.808, "b": 9.124, "c": 5.172}, "sites": [["Ba", "4b", 0.25, 0.003, 0], ["Al", "8c", 0.0546, 0.3303, 0.0111], ["O", "4a", 0, 0, 0.6385], ["O", "4b", 0.25, 0.3181, 0.066], ["O", "8c", 0.0252, 0.3191, 0.6759]], "relaxed_in": "r²SCAN", "starting_structure": "a calculated one from the Open Quantum Materials Database"}, "ground_state": {"method": "r²SCAN", "program": "dft", "energy_above_hull_meV_per_atom": 0, "band_gap_eV": 4.54, "magnetic_order": "none"}, "notes_on_the_results": {"notes": ["With 2% less and more volume (steps of 0.02 in ln V), and the shape and atoms relaxed, the pressure changes by +1.85 and −1.72 GPa, which is a bulk modulus of 89.3 GPa. Each 1% of volume changes a by 0.33%, b by 0.20% and c by 0.47%.", "The r²SCAN gap changes by +66 meV when squeezed and by −69 meV when stretched, so dE/d ln V is −3.37 eV and dE/dP is 37.7 meV per GPa.", "The gap stays direct, so the least direct gap has nearly the same slope.", "Its elastic constants didn't settle whether the structure is mechanically stable, and these results are for it with its symmetry kept."]}, "run_times": {"this_property": ["r²SCAN relaxation in a fixed cell, 6 runs (14 atoms, 180 k-points): from 11 s (1 step) to 22 s (5 steps) on 16 vCPUs (AMD EPYC), summing to 99 s.", "r²SCAN single point with band energies, 3 runs (14 atoms, 48 k-points, bands at 42 k-points): 15 to 18 s each on 4 vCPUs (AMD EPYC), summing to 49 s.", "Together these used 30 vCPU-minutes."]}}